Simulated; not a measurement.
{"formula": "La2Ti2O7", "space_group": "P2_1", "property": "relaxed structure and ground state", "method": {"name": "rev-vdW-DF2", "program": "VASP 6.6.1", "in_general": "The crystal is relaxed with density functional theory in VASP, a plane-wave PAW code, using rev-vdW-DF2, a nonlocal van der Waals functional, with spin. DFT starts from a learned potential's guess (PET-MAD or PET-OMat) where that lies near the starting structure, and from the starting structure too where the guess goes far. A few collinear magnetic orders are tried wherever a moment survives, and the relaxation keeps the starting symmetry unless such an order lowers it. All this is at 0 K, for perfectly ordered crystals, without zero-point energy, spin–orbit coupling or a Hubbard U. VASP gives the energies, forces and stresses, and our own optimiser moves the atoms and the cell, with the stress corrected for the finite cutoff."}, "structure": {"cell": {"a": 7.786, "b": 5.553, "c": 13.066, "beta": 98.61}, "sites": [["La", "2a", 0.1473, 0, 0.0813], ["La", "2a", 0.2269, 0.5894, 0.4032], ["La", "2a", 0.2794, 0.0955, 0.6154], ["La", "2a", 0.3502, 0.5491, 0.8879], ["Ti", "2a", 0.0319, 0.5835, 0.6193], ["Ti", "2a", 0.0768, 0.0552, 0.8225], ["Ti", "2a", 0.4174, 0.5506, 0.1737], ["Ti", "2a", 0.4725, 0.085, 0.379], ["O", "2a", 0.0339, 0.3267, 0.518], ["O", "2a", 0.029, 0.896, 0.6855], ["O", "2a", 0.085, 0.7931, 0.9083], ["O", "2a", 0.1071, 0.3856, 0.7274], ["O", "2a", 0.1234, 0.2754, 0.9306], ["O", "2a", 0.174, 0.6359, 0.1958], ["O", "2a", 0.223, 0.0474, 0.3917], ["O", "2a", 0.2732, 0.6609, 0.5928], ["O", "2a", 0.3275, 0.0133, 0.8084], ["O", "2a", 0.3818, 0.277, 0.1032], ["O", "2a", 0.4044, 0.7648, 0.0602], ["O", "2a", 0.4376, 0.4005, 0.3159], ["O", "2a", 0.4756, 0.3263, 0.5198], ["O", "2a", 0.4927, 0.8913, 0.2695]], "relaxed_in": "rev-vdW-DF2", "starting_structure": "a measured one from the Crystallography Open Database", "before_relaxation": {"space_group": "P2_1", "cell": {"a": 7.8, "b": 5.546, "c": 13.011, "beta": 98.6}, "sites": [["La", "2a", 0.1475, 0, 0.0836], ["La", "2a", 0.2259, 0.587, 0.4007], ["La", "2a", 0.2789, 0.0913, 0.6138], ["La", "2a", 0.3502, 0.5387, 0.8909], ["Ti", "2a", 0.032, 0.5783, 0.6191], ["Ti", "2a", 0.078, 0.0467, 0.8228], ["Ti", "2a", 0.4167, 0.5438, 0.1737], ["Ti", "2a", 0.4729, 0.0815, 0.38], ["O", "2a", 0.03, 0.3173, 0.516], ["O", "2a", 0.033, 0.8813, 0.687], ["O", "2a", 0.089, 0.7873, 0.909], ["O", "2a", 0.098, 0.3723, 0.726], ["O", "2a", 0.121, 0.2633, 0.932], ["O", "2a", 0.175, 0.6203, 0.2], ["O", "2a", 0.224, 0.0423, 0.391], ["O", "2a", 0.275, 0.6433, 0.59], ["O", "2a", 0.327, 0.0183, 0.812], ["O", "2a", 0.387, 0.2723, 0.102], ["O", "2a", 0.401, 0.7523, 0.06], ["O", "2a", 0.441, 0.3863, 0.311], ["O", "2a", 0.479, 0.3153, 0.52], ["O", "2a", 0.483, 0.8783, 0.271]]}}, "values": {"volume_Å3_per_atom": 12.7, "density_g_per_cm3": 5.77, "formation_energy_eV_per_atom": -3.541, "band_gap_eV": 2.86, "least_direct_gap_eV": 2.88, "magnetic_order": "none"}, "measured": ["Measured at an unlisted temperature: a = 7.800 Å, b = 5.546 Å, c = 13.011 Å and β = 98.60° (Gasperin, Acta Crystallographica B, 1975; COD 1001022). The relaxed volume is 0.4% larger. In the measured cell, the relaxed fractional coordinates put every atom within 0.09 Å of its measured place."], "notes_on_the_results": {"notes": ["Relaxed La₂Ti₂O₇: space group P2_1, 44 atoms in the primitive cell, 12.70 Å³ per atom, 5.77 g/cm³", "Neighbours: La1 has 7 O at 2.37 to 2.52 Å. La2 has 10 O at 2.38 to 3.01 Å [2 more O at 3.32 to 3.35 Å]. La3 has 9 O at 2.43 to 2.90 Å [3 more O at 3.15 to 3.16 Å]. La4 has 8 O at 2.43 to 2.77 Å [2 more O at 3.15 to 3.17 Å]. Ti1 has 6 O at 1.82 to 2.24 Å [TiO₆ octahedron, uneven bonds, angles 79 to 103°]. Ti2, Ti3 and Ti4 have 6 O (5 at 1.78 to 2.02 and 1 at 2.25 to 2.30 Å) [TiO₆ octahedron, uneven bonds, angles 78 to 103°]. O1 and O13 have 2 Ti (1 at 1.95 and 1 at 2.24 to 2.27 Å) and 3 La at 2.47 to 2.75 Å. O2, O6, O8, O9 and O12 have 2 Ti at 1.94 to 2.02 Å (139 to 163° apart) and 2 La at 2.38 to 2.77 Å. O3, O5 and O11 have 1 Ti at 1.83 to 1.89 Å and 3 La at 2.43 to 2.53 Å. O4 and O14 have 2 Ti (1 at 1.81 to 1.82 and 1 at 2.25 to 2.30 Å) (151° apart) and 2 La at 2.67 to 2.76 Å. O7 has 2 Ti at 1.98 and 1.99 Å (165° apart) and 3 La (1 at 2.55, 1 at 2.90 and 1 at 3.01 Å). O10 has 1 Ti at 1.78 Å and 2 La at 2.37 and 2.43 Å. The shortest La–Ti distance is 3.33 Å, Ti–Ti 3.70 Å and La–La 3.88 Å.", "Formation energy: −3.541 eV per atom, from double hcp La (space group P6_3/mmc), ω-Ti (space group P6/mmm; rev-vdW-DF2 puts this form 11 meV per atom lower than hcp Ti) and O₂ molecules.", "Magnetism: no moments survive from a start with parallel spins.", "Band gap (rev-vdW-DF2): 2.86 eV, indirect, from a point near k = (0, 0.17, 0) to Γ. At their nearest, the two edges' k-points lie 0.20 Å⁻¹ apart. The least direct gap is 2.88 eV, at Γ. Here k is in the reciprocal axes of the conventional cell."]}, "run_times": {"this_calculation": ["The learned potential PET-MAD, first guess at the structure, which DFT may not use (44 atoms): 22 s on 4 vCPUs (AMD EPYC).", "VASP, rev-vdW-DF2 single point, 2 runs (44 atoms): 37 min (48 k-points) and 41 min (12 k-points, spin-polarised, light settings) on 32 vCPUs (AMD EPYC).", "The learned potential PET-OMat, finite-difference Hessian to precondition DFT's relaxation (44 atoms): 36 s on 4 vCPUs (AMD EPYC).", "VASP, rev-vdW-DF2 relaxation (44 atoms, 12 k-points, 7 steps): 53 min on 32 vCPUs (AMD EPYC).", "VASP, rev-vdW-DF2 single point with band energies (44 atoms, 18 k-points, bands at 87 k-points): 80 min on 32 vCPUs (AMD EPYC).", "Together these used 113 vCPU-hours."]}}